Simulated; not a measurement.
{"formula": "GeSe2", "space_group": "I-42d", "property": "point defect", "of": {"defect": "Br on Se's site"}, "method": {"name": "r²SCAN+rVV10 supercell at one k-point, searched from several starting structures in PBEsol, corrected for its size, and set against HSE06's band edges, with the energies of the states that are stable or nearly so from a larger supercell of 96 atoms", "program": "VASP 6.6.1, with our DFT code for the band edges and the permittivity, and pydefect 0.10.1 for the correction", "known_error": "Twenty donors' levels were 0.15 eV from measured ones on average, but the seven deeper than 0.1 eV were 0.4 off and the worst 1.4; formation energies were 0.5 eV off for Schottky and Frenkel pairs, nearly all in halides, and a like calculation of neutral oxygen vacancies was 0.8 eV off; those tests had no larger supercell."}, "notes": ["Charges from +1 to −1 were calculated, in a supercell of 48 atoms whose images lie 11.6 Å apart. There, at one mean-value k-point, away from Γ, VASP relaxed eight defect structures with PBEsol, and then, with r²SCAN+rVV10, the best at each charge that the defect held. A relaxation stops, often at its first step in the second functional, once it is predicted to gain under 4 meV more in the first or 8 meV in the second, and that gain is counted. One that runs out of steps may have up to 50 meV left. The size correction (after Kumagai and Oba) uses a static permittivity of 9.4 to 10.5 by axis.", "Br₂ is taken as no richer than at 1000 K and 1 bar, and all else is at 0 K.", "Only the nearest neighbours are listed, so longer bonds may be left out.", "The remaining notes are on the crystal's structure and ground state.", "The gap in r²SCAN+rVV10 is typically 20 to 30% too narrow, by our tests."], "values": {"host_band_gap_eV": 2.37, "stable_charges": [1, -1], "further_charges_may_be_stable": true, "transition_levels": [{"charges": "+1/-1", "above_valence_band_eV": 1.33, "below_conduction_band_eV": 1.04}], "formation_energy_with_fermi_level_at_valence_band_top_eV": {"+1": 0.04, "0": 1.39, "-1": 2.71}, "formation_energy_with_fermi_level_in_mid_gap_eV": 1.23, "growth_for_these_energies": {"favours_the_defect": "most", "chemical_potentials_from_elements_at_0_K_eV": {"Br": -1.08, "Se": -0.42}, "in_equilibrium_with": ["Br₂ gas at 1000 K and 1 bar", "solid GeSe from Alexandria"]}, "capture_of_a_carrier": {"charge_before": -1, "captures": "hole", "zero_phonon_line_eV": 1.32, "relaxation_energy_eV": 0.6, "mean_phonon_energy_meV": 15, "huang_rhys_factor": 38.9, "classical_barrier_to_nonradiative_capture_eV": 0.21, "emission_peak_if_radiative_eV": 0.72, "emission_width_at_300_K_eV": 0.42}}, "structure": {"cell": {"a": 5.796, "c": 9.631}, "sites": [["Ge", "4a", 0, 0, 0], ["Se", "8d", 0.2475, 0.25, 0.125]], "relaxed_in": "r²SCAN+rVV10", "starting_structure": "a calculated one from the Materials Project"}, "ground_state": {"method": "r²SCAN+rVV10", "program": "our DFT code", "energy_above_hull_meV_per_atom": 0, "magnetic_order": "none"}, "notes_on_the_results": {"notes": ["Aligned by the mean electrostatic potential, HSE06's valence-band top lies 0.26 eV below r²SCAN+rVV10's, and its conduction-band bottom 0.30 eV above r²SCAN+rVV10's, whose gap is 1.80 eV with the supercell's settings. Unless it is said below, a deep level stays put while those edges move, so its depth changes by that edge's shift.", "With r²SCAN+rVV10, VASP also relaxed the states that are stable or nearly so in a larger supercell, of 96 atoms whose images lie 15.1 Å apart, and corrected them likewise. That changed their energies by 0.00 eV at +1, −0.03 eV at 0 and −0.07 eV at −1. The results include those changes, while the structures, the relaxation that follows a capture and any other state's energy are the first cell's. Counting from the valence-band top, the first cell alone gave (+1/−1) at 1.37 eV.", "The level (+1/−1) takes more than one electron at once, but there the charge 0 lies 0.02 eV higher, so near that a negative U isn't shown.", "At a charge of +1, it has 2 Ge at 2.53 Å, where Se had 2 Ge at 2.37 Å. At a charge of −1, it has 1 Ge at 2.35 Å, where Se had 2 Ge at 2.37 Å, and lies 0.8 Å off the site.", "At a charge of −1 the defect can capture a hole from the valence-band top, which frees 1.32 eV. The atoms then move, by 7.8 amu^½ Å in mass-weighted distance, and give 0.60 eV to phonons, so the emission peaks at 0.72 eV. Of that relaxation, 0.06 eV is the correction for the cell's size, mostly for the ions' polarisation beyond it. The motion and its forces are only those within the cell. By the forces that set off that motion, the phonons' mean energy is 15 meV, and so the Huang–Rhys factor is 39. That makes the band 0.23 eV wide at half its height in the cold, and 0.42 eV at 300 K. The two states' parabolas cross 0.21 eV up, which is the classical barrier to capture without light. Any error in HSE06's gap passes into these energies. This capture is at the level (0/−1), 1.32 eV above the valence-band top and 1.05 eV below the conduction-band bottom. That isn't among the levels above, since the state at a charge of 0 misses being stable by 0.02 eV where it comes nearest. In that state, with one unpaired electron and 67% of the atoms' spin on one Ge and two Se, it has 1 Ge at 2.38 Å, where Se had 2 Ge at 2.37 Å, and lies 0.5 Å off the site. Stiff modes rule the phonons' mean energy, so the Huang–Rhys factor is a lower bound. In our tests in GaN, this method's emission peaks were 0.15 to 0.9 eV too low."]}, "run_times": {"this_property": ["Our DFT code, r²SCAN single point, 2 runs (6 atoms): 5 s (75 k-points) and 11 s (245 k-points) on 4 vCPUs (Intel Xeon 6975P-C).", "Our DFT code, r²SCAN single point with band energies, 3 runs (6 atoms): from 4 s (5×5×5 k-mesh, bands at 4 k-points) to 8 s (75 k-points, bands at 29 k-points) on 4 vCPUs, summing to 18 s.", "Our DFT code, HSE06 single point with band energies (6 atoms, 75 k-points, bands at 8 k-points): 40 s on 16 vCPUs (AMD EPYC).", "Our DFT code, r²SCAN DFPT Γ-point phonons, permittivity and Born charges with their ground state (6 atoms, 5×5×5 k-mesh, 5×5×5 k-mesh for the density and further k-points of its own for the field's response): 64 s on 4 vCPUs (Intel Xeon 6975P-C).", "pydefect, finite-size charge corrections, 10 runs: 2 s each on 4 vCPUs (AMD EPYC), summing to 20 s.", "Its runs, timed or not, include those on the perfect crystal, and any on an element, but not those behind its hull of competing phases."]}}